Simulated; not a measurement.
{"formula": "Li2ZrSnSe4", "space_group": "P2/m", "property": "optical response and colour of a metal", "method": {"name": "r²SCAN", "program": "our DFT code", "known_error": "In our tests on 21 metals, its reflectance near 633 nm missed the measured one by 4 percentage points in the median, but by 19 to 28 in copper, TiN and AuAl₂, and in an earlier test by 38 in VN."}, "notes": ["The spectrum is that of independent particles, without local fields or spin–orbit coupling. The free electrons' damping isn't calculated, but taken as 0.1 eV. The transitions between bands are smeared by 0.1 eV, and their lifetimes, which would smooth peaks and dips, are left out.", "A reflectance is a flat surface's at normal incidence, and the colour is that of its mirror reflection in daylight. They and ε are means over polarisations. The film is free-standing and has that mean ε, and the sunlight is AM1.5G. The sphere is far smaller than the wavelength, and a value for a range is a mean over photon energy. The dip is the lowest clear local minimum from 390 to 750 nm, and its place is only rough."], "values": {"unscreened_plasma_energy_of_free_electrons_eV": null, "polarisation_of_plasmon_and_onset": "none, as they are those of the mean ε", "lowest_plasmon_eV": null, "interband_onset_eV": null, "reflectance_percent": {"450 nm": 31, "550 nm": 30, "633 nm": 38, "650 nm": 39}, "permittivity_at_633_nm": {"ε1": 3.7, "ε2": 8.3}, "dip_in_reflectance": {"wavelength_nm": 510, "reflectance_percent": 24}, "interband_ε2": {"0.5 eV": 0.68, "0.75 eV": 0.38, "1 eV": 1.1, "1.25 eV": 3.7, "1.5 eV": 9.5, "2 eV": 7.3, "3 eV": 7.3, "5 eV": 13}, "colour_CIELAB": {"L*": 62, "a*": 11, "b*": 1, "C*": 11}, "sunlight_absorbed_by_an_opaque_piece_percent": 67, "daylight_through_a_10_nm_film_percent": 63, "width_of_hyperbolic_range_eV": 0.0, "absorption_of_a_small_sphere_in_water_um2_per_um3": {"400 to 700 nm": 9.1, "700 to 1350 nm": 1.8}, "mean_interband_ε2_from_800_to_2500_nm": 2.8}, "structure": {"cell": {"a": 6.781, "b": 3.948, "c": 7.136, "beta": 109.93}, "sites": [["Li", "1a", 0, 0, 0], ["Li", "1f", 0, 0.5, 0.5], ["Zr", "1e", 0.5, 0.5, 0], ["Sn", "1g", 0.5, 0, 0.5], ["Se", "2m", 0.2566, 0, 0.7641], ["Se", "2n", 0.2502, 0.5, 0.2226]], "relaxed_in": "r²SCAN", "starting_structure": "a calculated one from the Alexandria database"}, "ground_state": {"method": "r²SCAN", "program": "our DFT code", "energy_above_hull_meV_per_atom": 55, "magnetic_order": "none"}, "repeats": [{"of": "a metal's optical spectrum", "report": ["Where the record gives no value, any figure that this repeat has for it isn't a value either.", "Optical spectrum by independent particles, in VASP with r²SCAN, on the structure that r²SCAN relaxed in our DFT code, without local fields or spin–orbit coupling. It takes from our DFT code what the highest bands add to ε₁. The free electrons' damping isn't calculated, but taken as 0.1 eV. VASP smears the transitions by 0.25 eV, against 0.1 in our DFT code, so more of the lowest ones' absorption can show at 0.5 eV.", "It is a semimetal, whose few free carriers depend on how the Fermi level is smeared. Their plasma energy comes out about 1.3 eV (1.6 along b, 1.4 nearly perpendicular to the ab plane and 0.6 at 8° from a), which is too rough to count as a value, and the plasmon gets none either.", "The transitions between bands give a mean ε₂ of 0.80 at 0.5 eV, 1.3 at 1 eV, 7.6 at 2 eV, 6.3 at 3 eV and 13 at 5 eV. Up to 8 eV, it has peaks of 11 at 1.7 eV and 13 at 4.9 eV. It is already over 1 at 0.3 eV, the lowest energy that is looked at, so no onset is given. But it falls under 1 higher up. Counting only energies below 5 eV, it stays there longest from 0.43 eV, and that stretch ends at 0.94 eV.", "At 633 nm (1.96 eV) the mean ε is 5.1 + 8.4i, which carries no surface plasmon at this wavelength, so that the quality −ε₁/ε₂ counts as 0, and a flat surface reflects 36%, as a mean over polarisations. By axis, ε is −1.1 + 17i at 3° from c, 6.4 + 6.6i along b and 10 + 1.1i nearly perpendicular to the bc plane. With the polarisation, the reflectance runs from 27 to 53%, a contrast of 25 points by the unrounded values.", "It reflects 29% at 450 nm, 31% at 550 nm and 37% at 650 nm, with a dip to 26% at 502 nm. In daylight that is a lightness L* of 63, with a* = 8 (red is positive and green negative) and b* = 3 (yellow is positive and blue negative), for a chroma of 8.", "An opaque piece absorbs 68% of sunlight (AM1.5G), and a free film 10 nm thick, with its ε averaged over directions, would pass 60% of daylight.", "A sphere of it in water, far smaller than the wavelength, has a cross-section for absorption, in μm² for each μm³, of 9.0 from 400 to 700 nm and 2.0 from 700 to 1350 nm, as means over photon energy. Between 0.5 and 5 eV its most prominent peak is at 2.28 eV, where it is 13 and ε is −0.35 + 6.3i for the polarisation that absorbs most. By 5 eV it has risen further, to 34. The sphere's plasmon needs ε₁ near −3.5 and a small ε₂.", "From 800 to 2500 nm the transitions between bands give a mean ε₂ of 2.9. Within that range their ε₂ is 0.80 at 0.5 eV, 0.53 at 0.75 eV, 1.3 at 1 eV, 4.0 at 1.25 eV and 8.9 at 1.5 eV.", "From 1.92 eV to 2.30 eV, ε₁ is negative for one polarisation and positive for another, and that is the widest of several such stretches. But to count as hyperbolic it has to be larger in size than ε₂ in both, and no such range is 0.05 eV wide. Within that stretch it comes nearest at 2.14 eV, where ε is −2.1 + 10i along c and 10 + 1.3i perpendicular to the bc plane.", "These values are from the mean of the spectra on several k-meshes, whose plasma energies are 1.2, 1.3 and 1.3 eV."]}], "notes_on_the_results": {"notes": ["In this method it is a semimetal, whose few free carriers depend on how the Fermi level is smeared. Their plasma energy comes out about 1.0 eV (1.2 along b, 1.2 perpendicular to the ab plane and 0.5 along a), which is too rough to count as a value, and the plasmon gets none either.", "Up to 8 eV, the mean ε₂ of the transitions between bands has local peaks of 15 at 1.7 eV and 14 at 5.0 eV. It is already over 1 at 0.3 eV, the lowest energy that is looked at, so no onset is given. But it falls under 1 higher up. Counting only energies below 5 eV, it stays there longest from 0.43 eV, and that stretch ends at 0.97 eV.", "At 633 nm, by axis, ε is −4.3 + 17i at 3° from c, 5.2 + 7.1i along b and 10 + 1.0i nearly perpendicular to the bc plane. Depending on the polarisation, the reflectance runs from 27 to 56%, a contrast of 29 points.", "Between 0.5 and 5 eV, a small sphere of it in water absorbs with its most prominent peak at 2.24 eV, where its cross-section for each volume is 15 μm² per μm³ and ε is −1.3 + 5.6i for the polarisation that absorbs most. By 5 eV that cross-section has risen further, to 33. The sphere's plasmon needs ε₁ near −3.5 and a small ε₂.", "From 1.79 eV to 2.30 eV, ε₁ is negative for one polarisation and positive for another, and that is the widest of several such stretches. But to count as hyperbolic it has to be larger in size than ε₂ in both, and no such range is 0.05 eV wide. Within that stretch it comes nearest at 2.12 eV, where ε is −3.8 + 8.9i along c and 10 + 1.2i perpendicular to the bc plane."]}, "run_times": {"this_property": ["Our DFT code, r²SCAN single point with independent-particle optics (8 atoms, 336 k-points, 168-point k-mesh for the optics, 105 bands, k·p interpolation between the k-points): 1.8 min on 4 vCPUs (Intel Xeon)."]}}